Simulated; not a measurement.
{"formula": "Ca2Au3In5", "space_group": "Cmc2_1", "property": "relaxed structure and formation energy", "method": {"name": "r²SCAN", "program": "our DFT code", "known_error": "On alloys and other crystals with few anions or none in our tests, it missed measured formation enthalpies by 0.05 eV per atom and volumes by 1.5% on average. Its competing phases and elements may have used any of our builds. Put on one zero, their energies agreed within 0.13 meV per atom in nine of ten, but about one magnetic run in fifty ended in another state."}, "notes": ["A learned potential took the relaxation's first steps, and DFT finished it. No distortion of lower symmetry was looked for, except any that an order of spins or orbitals brings, so the crystal may be unstable against one.", "The values with spin–orbit coupling rest on a further run, with no atom moved. All the others leave it out. In our tests on six compounds, our DFT code and VASP differed by 0.01 eV per atom on average in the coupling's effect on the formation energy.", "The hull is built from a list of measured and predicted phases of these elements, in the same method. Most of those were relaxed by a learned potential and then loosely by DFT, which in a few left the potential's cell as it was.", "In our tests the cohesive energies of 22 transition metals missed by 0.4 eV per atom on average, and a compound carries its elements' errors in proportion.", "The states at the Fermi level are averaged over about 0.1 eV.", "A label such as Ca1 counts that element's sites, in the structure's order.", "The formation energy is relative to fcc Ca, fcc Au and tetragonal In.", "Our list of phases has no other structure of this formula, so none was compared."], "structure": {"cell": {"a": 4.584, "b": 27.099, "c": 7.482}, "sites": [["Ca", "4a", 0, 0.0202, 0], ["Ca", "4a", 0, 0.3235, 0.0708], ["Au", "4a", 0, 0.11, 0.7533], ["Au", "4a", 0, 0.2735, 0.574], ["Au", "4a", 0, 0.4553, 0.7853], ["In", "4a", 0, 0.0997, 0.3652], ["In", "4a", 0, 0.2063, 0.2779], ["In", "4a", 0, 0.2074, 0.867], ["In", "4a", 0, 0.3781, 0.5186], ["In", "4a", 0, 0.4464, 0.1705]], "relaxed_in": "r²SCAN", "before_relaxation": {"source": "a calculated one from the Alexandria database", "space_group": "Cmc2_1", "cell": {"a": 4.59, "b": 27.464, "c": 7.607}, "sites": [["Ca", "4a", 0, 0.0206, 0], ["Ca", "4a", 0, 0.3227, 0.0756], ["Au", "4a", 0, 0.1105, 0.7564], ["Au", "4a", 0, 0.2727, 0.5752], ["Au", "4a", 0, 0.4571, 0.7868], ["In", "4a", 0, 0.0992, 0.3665], ["In", "4a", 0, 0.2054, 0.2804], ["In", "4a", 0, 0.2074, 0.869], ["In", "4a", 0, 0.3777, 0.5246], ["In", "4a", 0, 0.4456, 0.1693]]}}, "values": {"formation_energy_eV_per_atom": -0.583, "energy_above_hull_meV_per_atom": 0, "cohesive_energy_eV_per_atom": 3.23, "band_gap_eV": 0.0, "states_at_fermi_level_per_eV_per_atom": 0.4, "unenhanced_sommerfeld_coefficient_mJ_per_K2_per_mol_of_atoms": 0.94, "density_g_per_cm3": 8.9, "volume_Å3_per_atom": 23.23, "magnetic_order": "none", "formation_energy_with_spin_orbit_eV_per_atom": -0.599, "band_gap_with_spin_orbit_eV": 0.0, "states_at_fermi_level_with_spin_orbit_per_eV_per_atom": 0.39, "dimensions_of_bonding": 3, "is_polar": true, "nearest_neighbours_Å": {"Au–In": 2.77, "Ca–Au": 3.05}, "neighbours": {"Ca1": "5 Au (1 at 3.05, 2 at 3.20 and 2 at 3.31 Å) and 8 In at 3.30 to 3.59 Å", "Ca2": "4 Au (2 at 3.22 and 2 at 3.49 Å) and 10 In at 3.27 to 3.66 Å", "Au1": "6 In at 2.77 to 3.05 Å and 3 Ca (1 at 3.05 and 2 at 3.22 Å)", "Au2": "7 In at 2.81 to 2.87 Å and 2 Ca at 3.49 Å", "Au3": "5 In (3 at 2.80 and 2 at 2.89 Å) and 4 Ca (2 at 3.20 and 2 at 3.31 Å)", "In1": "3 Au (2 at 2.80 and 1 at 2.92 Å), 5 In (1 at 2.96, 2 at 3.47 and 2 at 3.51 Å) and 4 Ca (1 at 3.40, 2 at 3.46 and 1 at 3.48 Å)", "In2": "3 Au (2 at 2.81 and 1 at 2.87 Å), 4 In (1 at 2.96, 1 at 3.07 and 2 at 3.34 Å) and 3 Ca (2 at 3.27 and 1 at 3.53 Å)", "In3": "4 Au (1 at 2.77, 2 at 2.81 and 1 at 2.83 Å), 5 In (1 at 3.07, 2 at 3.34 and 2 at 3.45 Å) and 3 Ca (2 at 3.30 and 1 at 3.50 Å)", "In4": "4 Au (1 at 2.86, 1 at 2.89 and 2 at 3.05 Å), 5 In (1 at 3.19, 2 at 3.45 and 2 at 3.51 Å) and 3 Ca (2 at 3.59 and 1 at 3.66 Å)", "In5": "4 Au (1 at 2.80, 2 at 2.82 and 1 at 2.89 Å), 3 In (1 at 3.19 and 2 at 3.47 Å) and 5 Ca (2 at 3.30, 1 at 3.41 and 2 at 3.49 Å)"}, "shortest_distances_of_other_pairs_Å": {"Ca–Ca": 3.9}, "lowest_mixture_of_other_formulas": [{"formula": "Ca2Au3In4", "space_group": "Pnma", "share_of_atoms": 0.45, "formation_energy_eV_per_atom": -0.626, "structure_is_from": "the Materials Project"}, {"formula": "CaAuIn2", "space_group": "Cmcm", "share_of_atoms": 0.4, "formation_energy_eV_per_atom": -0.638, "structure_is_from": "the Materials Project"}, {"formula": "AuIn2", "space_group": "Fm-3m", "share_of_atoms": 0.15, "formation_energy_eV_per_atom": -0.312, "structure_is_from": "the Materials Project"}], "energy_above_that_mixture_meV_per_atom": 0}, "notes_on_the_results": {"notes": ["The relaxed crystal is itself among the listed phases, one from Alexandria.", "No lower state came from starting with parallel spins."]}, "run_times": {"relaxation_and_ground_state": ["The learned potential PET-MAD, first guess at the structure, which DFT may not use (20 atoms): 11 s on 4 vCPUs (AMD EPYC).", "Our DFT code, r²SCAN single point, 2 runs (20 atoms): 37 s (20 k-points, spin-polarised) and 42 s (80 k-points, light settings) on 4 vCPUs (Intel Xeon).", "Our DFT code, r²SCAN single point, 3 runs (20 atoms): from 19 s (80 k-points, spin-polarised, light settings) to 32 s (288 k-points) on 16 vCPUs (AMD EPYC), summing to 72 s.", "Our DFT code, r²SCAN relaxation (20 atoms, 135 k-points, 5 steps): 42 s on 16 vCPUs (AMD EPYC).", "Our DFT code, r²SCAN single point with band energies (20 atoms, 120 k-points, bands at 118 k-points): 72 s on 16 vCPUs (AMD EPYC).", "Our DFT code, r²SCAN single point with density of states (20 atoms, 80 k-points, 640-point k-mesh for the density of states): 48 s on 16 vCPUs (AMD EPYC).", "Our DFT code, r²SCAN+SOC single point with density of states (20 atoms, 80 k-points, 640-point k-mesh for the density of states): 3.1 min on 16 vCPUs (AMD EPYC).", "Together these used 2.0 vCPU-hours."]}}